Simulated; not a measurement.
{"formula": "NiNb3Se6", "space_group": "P6_322", "property": "magnetic ground state among collinear orders", "method": {"name": "r²SCAN", "program": "dft", "known_error": "On metals of V to Ni other than oxides and halides in our tests, it told rightly whether a magnet has a net moment or is an antiferromagnet in 82 of 96, made strong magnets' net moments 14% too large on average, and gave moments to 13 of 22 that have no magnetic order. Its competing phases and elements may have used one too. Put on one zero, their energies agreed within 0.13 meV per atom in nine of ten, but about one magnetic run in fifty ended in another state."}, "notes": ["The moments are spins alone, and a site's is that within a sphere whose radius is about 0.4 of its atom's shortest bond.", "Without a U, r²SCAN can turn an insulating sulfide or selenide with moments into a metal, as r²SCAN did GaV₄S₈ in our tests, though most such metals had no gap in HSE06 either.", "r²SCAN can give a metal moments that are too large, or that the real one lacks, and can choose the wrong order."], "caution": "Some of these results are doubtful; see the notes after them.", "values": {"magnetic_order": "antiferromagnetic", "kind_of_order_is_decided_in_this_method": true, "net_moment_μB_per_formula_unit": 0.0, "site_moments_μB": {"Ni": [1.14, -1.14]}, "list_of_orders": [{"order": "the ground state's order (spins opposed in none of the Ni–Ni pairs at 6.05 Å and all at 7.19 Å)", "energy_meV_per_magnetic_atom": -15.9}, {"order": "spins opposed in none of the Ni–Ni pairs at 6.05 Å and half at 7.19 Å", "energy_meV_per_magnetic_atom": -8.8}, {"order": "parallel spins", "energy_meV_per_magnetic_atom": 0}, {"order": "spins opposed in 2/3 of the Ni–Ni pairs at 6.05 Å and 1/3 at 7.19 Å", "energy_meV_per_magnetic_atom": 2.8}]}, "structure": {"cell": {"a": 6.048, "c": 12.575}, "sites": [["Ni", "2c", "1/3", "2/3", 0.25], ["Nb", "2a", 0, 0, 0], ["Nb", "4f", "1/3", "2/3", 0.5007], ["Se", "12i", 0.0023, 0.3332, 0.8682]], "relaxed_in": "r²SCAN", "starting_structure": "a calculated one from the Materials Project"}, "ground_state": {"method": "r²SCAN", "program": "dft", "energy_above_hull_meV_per_atom": 6}, "notes_on_the_results": {"notes": ["By their coarse meshes of k-points, the list's energies can be several meV off.", "Spins are parallel out to 6.05 Å, and opposed in all of the Ni–Ni pairs at 7.19 Å and in all at 9.40 Å. The spins form alternating (001) layers, 6.3 Å apart.", "This is the lowest state found from nine collinear starts. The list's distances and energies, per Ni, are from rougher runs with fewer k-points, on the structure relaxed from parallel spins. With the full k-points, and relaxed only where that promised a gain, this state lies 17.0 meV per Ni below parallel spins. Relaxing this order promised next to no gain, so its structure is the one to which the parallel start relaxed. The list leaves out further states, from +7.4 up."]}}